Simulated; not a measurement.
{"formula": "Y4Rh3Pd", "space_group": "P4/mmm", "property": "electric field gradients and quadrupole couplings", "method": {"name": "r²SCAN", "program": "dft", "known_error": "In our tests on 74 crystals, 83 quadrupole couplings of various elements lay typically 10% from the measured ones, and within 25% four times in five, though small ones can be far off."}, "caution": "Some of these results are doubtful; see the notes after them.", "values": {"sites": null}, "structure": {"cell": {"a": 4.846, "c": 6.913}, "sites": [["Y", "4i", 0, 0.5, 0.2467], ["Rh", "1a", 0, 0, 0], ["Rh", "1b", 0, 0, 0.5], ["Rh", "1c", 0.5, 0.5, 0], ["Pd", "1d", 0.5, 0.5, 0.5]], "relaxed_in": "r²SCAN", "starting_structure": "a calculated one from the Alexandria database"}, "ground_state": {"method": "r²SCAN", "program": "dft", "energy_above_hull_meV_per_atom": 10, "magnetic_order": "none"}, "notes_on_the_results": {"notes": ["The gradients are for atoms at rest. Vzz is the tensor's principal value of largest size, in 10²¹ V/m², and η its asymmetry. C_Q is the size of eQVzz/h, for ¹⁰⁵Pd, which has spin 5/2 and Q = +660 mb (Stone, IAEA, INDC(NDS)-0833, 2021). A site's number counts its element's sites in the structure's order. None is given as a value, since a gradient at Pd didn't settle.", "The gradient at Pd didn't settle, since its Vzz of about +0.56 changes by 0.15 on a coarser mesh of k-points.", "Vzz at other sites: Y +1.00, Rh1 −0.20, Rh2 −0.63, Rh3 +1.55. Vzz at Rh1 and Rh2 is unsure, since it changes much with the k-points.", "At another element's site that isn't called unsure, a coarser mesh of k-points may change the gradient by up to a quarter, or by 0.04 × 10²¹ V/m² where it is small."]}, "run_times": {"this_property": ["r²SCAN single point with electric field gradients (8 atoms, 2,304 k-points): 12 s on 16 vCPUs (AMD EPYC).", "r²SCAN single point with electric field gradients (8 atoms, 1,210 k-points): 27 s on 4 vCPUs (AMD EPYC).", "Together these used 5.0 vCPU-minutes."]}}